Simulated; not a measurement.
{"formula": "NaHg2Cl5", "space_group": "P1", "property": "effective masses", "method": {"name": "r²SCAN+rVV10 without spin–orbit coupling or phonons, as the bare bands' conductivity masses, averaged over each edge's carriers at 300 K", "program": "The DFT code and BoltzTraP2 26.3.1", "known_error": "In our tests against HSE06 with spin–orbit coupling, r²SCAN's mean masses were 8% off for the electrons of 12 semiconductors and 13% off for the holes of nine, which were mostly too light."}, "notes": ["A carrier's mass is the harmonic mean over directions.", "The distance to the next band is the least at one k-point, among the states within 0.1 eV of the edge.", "Spin–orbit coupling on its heavy atoms can change the masses markedly.", "Values are capped at 50 mₑ. A heavier mass is only rough, and the interpolation's noise can make it far too light.", "Coordinates of k are in the reciprocal axes of the conventional cell.", "The remaining notes are on the crystal's structure and ground state.", "The gap of a halide in r²SCAN+rVV10 is typically 25 to 35% too narrow, by our tests."], "caution": "The crystal's structure or ground state is in some doubt; see the notes after the results.", "values": {"electron_mass_mₑ": 0.57, "electron_masses_by_direction_mₑ": {"at 23° from the normal to the ac plane": 0.38, "at 15° from [110]": 0.68, "at 15° from [1−1−1]": 0.87}, "electron_density_of_states_mass_mₑ": 0.59, "effective_density_of_conduction_states_at_300_K_per_cm3": 1.1e+19, "conduction_bottom_at": "Γ", "distance_to_the_next_conduction_band_eV": 0.97, "hole_mass_mₑ": 1.4, "hole_masses_by_direction_mₑ": {"along b": 0.52, "at 6° from [1−11]": 7.7, "at 4° from [10−1]": "over 50"}, "hole_density_of_states_mass_mₑ": 4.9, "effective_density_of_valence_states_at_300_K_per_cm3": 2.7e+20, "valence_top_at": "zone-boundary point k = (0, 0.5, 0)", "distance_to_the_next_valence_band_eV": 0.52}, "structure": {"cell": {"a": 6.782, "b": 5.707, "c": 6.788, "alpha": 64.69, "beta": 82.36, "gamma": 69}, "sites": [["Na", "1a", 0, 0, 0], ["Hg", "1a", 0.1689, 0.2038, 0.4085], ["Hg", "1a", 0.6185, 0.6451, 0.4089], ["Cl", "1a", -0.034, 0.4698, 0.0698], ["Cl", "1a", 0.1983, 0.6837, 0.3895], ["Cl", "1a", 0.3534, 0.9002, 0.7494], ["Cl", "1a", 0.5751, 1.1019, 0.1717], ["Cl", "1a", 0.7626, 0.1789, 0.634]], "relaxed_in": "r²SCAN+rVV10", "starting_structure": "a calculated one from the Alexandria database"}, "ground_state": {"method": "r²SCAN+rVV10", "program": "dft", "energy_above_hull_meV_per_atom": 60, "magnetic_order": "none"}, "notes_on_the_results": {"notes": ["Holes, whose edge lies at the zone-boundary point k = (0, 0.5, 0): 0.52 mₑ along b, 7.68 at 6° from [1−11] and 110 at 4° from [10−1], with a harmonic mean of 1.45. Their density-of-states mass, with all bands and valleys, is 4.88 mₑ. At the edge's own wavevector, the next band lies 0.61 eV lower. Among the states within 0.1 eV of the edge, that vertical distance falls to about 0.52 eV.", "The remaining notes are on the crystal's structure and ground state.", "The crystal's relaxation moved far from the starting structure.", "The crystal's strongest bonds, judged by their lengths, formed layers before its relaxation, and now form a three-dimensional network."]}, "run_times": {"this_property": ["r²SCAN+rVV10 single point with band energies, 5 runs (8 atoms, 48 k-points): from 6 s (bands at 141 k-points) to 26 s (bands at 320 k-points) on 16 vCPUs, summing to 74 s.", "BoltzTraP2, band interpolation and Boltzmann transport (8 atoms, 2 bands, 664 irreducible k-points): 12 s on 4 vCPUs (Intel Xeon).", "Together these used 21 vCPU-minutes."]}}